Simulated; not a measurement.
{"formula": "Sc3Zr3MnAs2", "space_group": "P-62m", "property": "plasma frequency and Fermi velocity", "method": {"name": "r²SCAN", "program": "The DFT code and BoltzTraP2 26.3.1", "known_error": "In our tests on 28 metals, its plasma frequencies missed the measured ones by 13% in the median and were mostly too high, most of all in the magnets Fe and FeSn, at 1.7 and 2.6 times the measured."}, "notes": ["BoltzTraP2 interpolated the bands from 108 irreducible k-points. The sums over the Fermi surface are at 300 K, without spin–orbit coupling. The plasma frequency is Drude's, unscreened. All electrons are taken to have one mean free path λ, which isn't calculated. Correlations that make electrons heavier are left out.", "These are the figures of the magnetic order that is given, and can change much with that order.", "The remaining notes are on the crystal's structure and ground state.", "r²SCAN can give a metal moments that are too large, or that the real one lacks, and can choose the wrong order."], "structure": {"cell": {"a": 7.375, "c": 3.773}, "sites": [["Sc", "3f", 0.2513, 0, 0], ["Zr", "3g", 0.5935, 0, 0.5], ["Mn", "1b", 0, 0, 0.5], ["As", "2c", "1/3", "2/3", 0]], "relaxed_in": "r²SCAN", "starting_structure": "a calculated one from the Open Quantum Materials Database"}, "values": {"plasma_frequency_eV": 1.99, "rms_fermi_velocity_1e5_m_per_s": 2.25, "resistivity_times_mean_free_path_1e-16_ohm_m2": 31.1, "lowest_plasma_frequency_eV": 1.4, "highest_plasma_frequency_eV": 2.82, "resistivity_times_mean_free_path_along_best_axis_1e-16_ohm_m2": 15.9, "resistivity_times_mean_free_path_along_worst_axis_1e-16_ohm_m2": 59.5, "spin_polarisation_of_current_percent": 4}, "ground_state": {"method": "r²SCAN", "program": "dft", "energy_above_hull_meV_per_atom": 74, "magnetic_order": "ferromagnetic"}, "notes_on_the_results": {"notes": ["The plasma frequency is 1.40 eV in the ab plane and 2.82 along c, with a root mean square of 1.99.", "The resistivity times λ is 59.5 × 10⁻¹⁶ Ω m² in the ab plane and 15.9 along c, with a harmonic mean of 31.1.", "The mean plasma frequency is 1.43 eV for the majority spin and 1.37 eV for the minority spin, which add in squares. In these sums the two spins have 0.36 and 0.23 states per eV and atom, with root-mean-square velocities of 2.07 and 2.50 × 10⁵ m/s. With one relaxation time, the current's spin polarisation is 4%, in favour of the majority spin."]}, "run_times": {"this_property": ["r²SCAN single point with band energies, 3 runs (9 atoms, 624 k-points, spin-polarised): from 17 s (bands at 108 k-points) to 2.0 min (bands at 320 k-points) on 16 vCPUs, summing to 2.7 min.", "BoltzTraP2, band interpolation and Boltzmann transport, 2 runs (9 atoms): 5 s (13 bands, 56 irreducible k-points) and 5 s (14 bands, 108 irreducible k-points) on 4 vCPUs (Intel Xeon).", "Together these used 44 vCPU-minutes."]}}